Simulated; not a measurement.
{"formula": "CrNi5Rh2", "space_group": "Pbam", "property": "plasma frequency and Fermi velocity", "method": {"name": "r²SCAN", "program": "The DFT code and BoltzTraP2 26.3.1", "known_error": "In our tests on 28 metals, its plasma frequencies missed the measured ones by 13% in the median and were mostly too high, most of all in the magnets Fe and FeSn, at 1.7 and 2.6 times the measured."}, "notes": ["The sums over the Fermi surface are at 300 K, without spin–orbit coupling. The plasma frequency is Drude's, unscreened. All electrons are taken to have one mean free path λ, which isn't calculated. Correlations that make electrons heavier are left out.", "These are the figures of the magnetic order that is given, and can change much with that order.", "The remaining notes are on the crystal's structure and ground state.", "r²SCAN puts the magnetic metals Cr, Fe and Co too low in energy beside many of their compounds, so one that has been made can seem unstable, most of all where that element is among its competing phases.", "r²SCAN can give a metal moments that are too large, or that the real one lacks, and can choose the wrong order."], "caution": "Some of these results are doubtful; see the notes after them.", "values": {"plasma_frequency_eV": 4.15, "rms_fermi_velocity_1e5_m_per_s": 2.58, "resistivity_times_mean_free_path_1e-16_ohm_m2": 8.59, "lowest_plasma_frequency_eV": 3.97, "highest_plasma_frequency_eV": 4.39, "resistivity_times_mean_free_path_along_best_axis_1e-16_ohm_m2": 7.96, "resistivity_times_mean_free_path_along_worst_axis_1e-16_ohm_m2": 9.84, "spin_polarisation_of_current_percent": -27}, "structure": {"cell": {"a": 5.128, "b": 10.25, "c": 3.573}, "sites": [["Cr", "2a", 0, 0, 0], ["Ni", "2c", 0, 0.5, 0], ["Ni", "4g", 0.0054, 0.2495, 0], ["Ni", "4h", 0.2419, 0.6281, 0.5], ["Rh", "4h", 0.2462, 0.8764, 0.5]], "relaxed_in": "r²SCAN", "starting_structure": "a calculated one from the Alexandria database"}, "ground_state": {"method": "r²SCAN", "program": "dft", "energy_above_hull_meV_per_atom": 57, "magnetic_order": "ferrimagnetic"}, "notes_on_the_results": {"notes": ["The plasma frequency is 4.39 eV along a, 4.07 along c and 3.97 along b, with a root mean square of 4.15.", "The resistivity times λ is 7.96 × 10⁻¹⁶ Ω m² along a, 8.21 along c and 9.84 along b, with a harmonic mean of 8.59.", "The mean plasma frequency is 2.51 eV for the majority spin and 3.30 eV for the minority spin, which add in squares. In these sums the two spins have 0.18 and 0.98 states per eV and atom, with root-mean-square velocities of 4.00 and 2.23 × 10⁵ m/s. With one relaxation time, the current's spin polarisation is 27%, in favour of the minority spin.", "A check of the slopes at some points suggests that the interpolation makes the plasma frequency about 5% too low."]}, "run_times": {"this_property": ["r²SCAN single point with band energies, 67 runs (16 atoms, 448 k-points, spin-polarised): from 46 s to 2.3 min (both of those: bands at 261 k-points) on 16 vCPUs, summing to 1.7 h.", "BoltzTraP2, band interpolation and Boltzmann transport, 4 runs (16 atoms): from 6 s (33 bands, 88 irreducible k-points) to 19 s (36 bands, 1,235 irreducible k-points) on 4 vCPUs (AMD EPYC), summing to 44 s.", "BoltzTraP2, band interpolation and Boltzmann transport, 2 runs (16 atoms, 36 bands): 52 s (3,402 irreducible k-points) and 6.2 min (9,152 irreducible k-points) on 32 vCPUs.", "Together these used 31 vCPU-hours."]}}